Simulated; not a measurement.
{"series": "Core levels of the products of the adsorption of CO on NHx-ended silicon nitride", "what_changes": "its form and face", "about": "These values are gathered from the members' own records, and the series may have further members that aren't given here. A pair of members is compared in the methods that have both. The methods disagree on it if two put it in opposite orders, each by more than any stated margin, and it's otherwise too close to tell if one is within that margin. Signs are counted likewise. A percentage is null where the mean size is within the margin. Agreement between methods doesn't show that they're right.", "quantities": [{"quantity": "C 1s binding energy from the clean face's vacuum level, in eV", "methods_and_checks": ["Plane-wave PAW DFT in VASP 6.6.1, as the difference of total energies with and without a core hole, corrected on a surface for the hole's periodic images. Each functional takes the same structure, which r²SCAN+rVV10 in our DFT code relaxed, mostly from a learned potential's proposal. Each element's binding energies are tied to one measured line, so the functionals' agreement on their size shows little, and it's their changes between members that test them. The runs have a frozen core, and on our test molecules r²SCAN's 2p shifts of Al, Si, P and S were on average 6 to 7% larger than all-electron PySCF's, by up to 0.6 eV, and some metals' were off by as large a share or more. A small shift whose initial- and final-state parts nearly cancel can be off by a larger one. A member with unlike atoms of an element gives the sort that its note names. Unless the quantity names an element, that atom can be of another element from one member to the next, as the one that binds comes first. Outside metals each face has its own zero, its vacuum level, so a change of binding energy between faces includes that of their potentials, and spectra wouldn't show it as it stands. Members can differ in their site and coverage, and their own records have the known errors."], "members": [{"member": "β-Si₃N₄(0001) with 6.0 NH₂ and 6.0 NH per nm²", "note": "1s of C in CO, bonded to O, and to N and Si of the surface; its own record has a doubt; its sort is unchecked against measurements. Its energy was slow to settle, probably as electrons drifted into a level that the hole pulls down, so every functional's value may include some or all of that transfer.", "r²SCAN": 290.84, "HSE06": 291.09, "PBEsol": 290.79}, {"member": "amorphous Si₃N₄ with 4.3 NH₂ and 4.3 NH per nm²", "note": "1s of C in CO, bonded to O, and to N and Si of the surface; its own record has a doubt; its sort is unchecked against measurements. Its energy was slow to settle, probably as electrons drifted into a level that the hole pulls down, so every functional's value may include some or all of that transfer.", "r²SCAN": 290.54, "HSE06": 290.8, "PBEsol": 290.52}], "agreement": {"margin": 0.1, "all methods": {"on_each_member's_sign": {"agree": 2, "disagree": 0}, "on_each_pair's_order": {"agree": 1, "disagree": 0}}, "HSE06 against r²SCAN": {"on_each_member's_sign": {"agree": 2, "disagree": 0}, "on_each_pair's_order": {"agree": 1, "disagree": 0}, "mean_difference": 0.255, "mean_absolute_difference_as_percent_of_the_mean_size": 0.1, "mean_absolute_difference_in_changes_between_members_as_percent_of_their_mean_size": 3.3}, "PBEsol against r²SCAN": {"on_each_member's_sign": {"agree": 2, "disagree": 0}, "on_each_pair's_order": {"agree": 1, "disagree": 0}, "mean_difference": -0.035, "mean_absolute_difference_as_percent_of_the_mean_size": 0.0, "mean_absolute_difference_in_changes_between_members_as_percent_of_their_mean_size": 10.0}}}, {"quantity": "shift from free CO's C bonded to O, in eV", "methods_and_checks": ["Plane-wave PAW DFT in VASP 6.6.1, as the difference of total energies with and without a core hole, corrected on a surface for the hole's periodic images. Each functional takes the same structure, which r²SCAN+rVV10 in our DFT code relaxed, mostly from a learned potential's proposal. Each element's binding energies are tied to one measured line, so the functionals' agreement on their size shows little, and it's their changes between members that test them. The runs have a frozen core, and on our test molecules r²SCAN's 2p shifts of Al, Si, P and S were on average 6 to 7% larger than all-electron PySCF's, by up to 0.6 eV, and some metals' were off by as large a share or more. A small shift whose initial- and final-state parts nearly cancel can be off by a larger one. A member with unlike atoms of an element gives the sort that its note names. Unless the quantity names an element, that atom can be of another element from one member to the next, as the one that binds comes first. Outside metals each face has its own zero, its vacuum level, so a change of binding energy between faces includes that of their potentials, and spectra wouldn't show it as it stands. Members can differ in their site and coverage, and their own records have the known errors."], "members": [{"member": "β-Si₃N₄(0001) with 6.0 NH₂ and 6.0 NH per nm²", "note": "1s of C in CO, bonded to O, and to N and Si of the surface; counted from free CO's C bonded to O; its own record has a doubt; its sort is unchecked against measurements. Its energy was slow to settle, probably as electrons drifted into a level that the hole pulls down, so every functional's value may include some or all of that transfer.", "r²SCAN": -5.5, "HSE06": -5.43, "PBEsol": -5.6}, {"member": "amorphous Si₃N₄ with 4.3 NH₂ and 4.3 NH per nm²", "note": "1s of C in CO, bonded to O, and to N and Si of the surface; counted from free CO's C bonded to O; its own record has a doubt; its sort is unchecked against measurements. Its energy was slow to settle, probably as electrons drifted into a level that the hole pulls down, so every functional's value may include some or all of that transfer.", "r²SCAN": -5.8, "HSE06": -5.72, "PBEsol": -5.87}], "agreement": {"margin": 0.1, "all methods": {"on_each_member's_sign": {"agree": 2, "disagree": 0}, "on_each_pair's_order": {"agree": 1, "disagree": 0}}, "HSE06 against r²SCAN": {"on_each_member's_sign": {"agree": 2, "disagree": 0}, "on_each_pair's_order": {"agree": 1, "disagree": 0}, "mean_difference": 0.075, "mean_absolute_difference_as_percent_of_the_mean_size": 1.3, "mean_absolute_difference_in_changes_between_members_as_percent_of_their_mean_size": 3.3}, "PBEsol against r²SCAN": {"on_each_member's_sign": {"agree": 2, "disagree": 0}, "on_each_pair's_order": {"agree": 1, "disagree": 0}, "mean_difference": -0.085, "mean_absolute_difference_as_percent_of_the_mean_size": 1.5, "mean_absolute_difference_in_changes_between_members_as_percent_of_their_mean_size": 10.0}}}, {"quantity": "O 1s binding energy from the clean face's vacuum level, in eV", "methods_and_checks": ["Plane-wave PAW DFT in VASP 6.6.1, as the difference of total energies with and without a core hole, corrected on a surface for the hole's periodic images. Each functional takes the same structure, which r²SCAN+rVV10 in our DFT code relaxed, mostly from a learned potential's proposal. Each element's binding energies are tied to one measured line, so the functionals' agreement on their size shows little, and it's their changes between members that test them. The runs have a frozen core, and on our test molecules r²SCAN's 2p shifts of Al, Si, P and S were on average 6 to 7% larger than all-electron PySCF's, by up to 0.6 eV, and some metals' were off by as large a share or more. A small shift whose initial- and final-state parts nearly cancel can be off by a larger one. A member with unlike atoms of an element gives the sort that its note names. Unless the quantity names an element, that atom can be of another element from one member to the next, as the one that binds comes first. Outside metals each face has its own zero, its vacuum level, so a change of binding energy between faces includes that of their potentials, and spectra wouldn't show it as it stands. Members can differ in their site and coverage, and their own records have the known errors."], "members": [{"member": "β-Si₃N₄(0001) with 6.0 NH₂ and 6.0 NH per nm²", "note": "1s of O in CO, bonded to C; its own record has a doubt; its sort is unchecked against measurements. Its energy was slow to settle, probably as electrons drifted into a level that the hole pulls down, so every functional's value may include some or all of that transfer.", "r²SCAN": 534.83, "HSE06": 534.8, "PBEsol": 534.9}, {"member": "amorphous Si₃N₄ with 4.3 NH₂ and 4.3 NH per nm²", "note": "1s of O in CO, bonded to C; its sort is unchecked against measurements", "r²SCAN": 534.82, "HSE06": 534.8, "PBEsol": 534.9}], "agreement": {"margin": 0.1, "all methods": {"on_each_member's_sign": {"agree": 2, "disagree": 0}, "on_each_pair's_order": {"agree": 0, "disagree": 0, "too_close_to_tell": 1}}, "HSE06 against r²SCAN": {"on_each_member's_sign": {"agree": 2, "disagree": 0}, "on_each_pair's_order": {"agree": 0, "disagree": 0, "too_close_to_tell": 1}, "mean_difference": -0.025, "mean_absolute_difference_as_percent_of_the_mean_size": 0.0, "mean_absolute_difference_in_changes_between_members_as_percent_of_their_mean_size": null}, "PBEsol against r²SCAN": {"on_each_member's_sign": {"agree": 2, "disagree": 0}, "on_each_pair's_order": {"agree": 0, "disagree": 0, "too_close_to_tell": 1}, "mean_difference": 0.075, "mean_absolute_difference_as_percent_of_the_mean_size": 0.0, "mean_absolute_difference_in_changes_between_members_as_percent_of_their_mean_size": null}}}, {"quantity": "shift from free CO's O bonded to C, in eV", "methods_and_checks": ["Plane-wave PAW DFT in VASP 6.6.1, as the difference of total energies with and without a core hole, corrected on a surface for the hole's periodic images. Each functional takes the same structure, which r²SCAN+rVV10 in our DFT code relaxed, mostly from a learned potential's proposal. Each element's binding energies are tied to one measured line, so the functionals' agreement on their size shows little, and it's their changes between members that test them. The runs have a frozen core, and on our test molecules r²SCAN's 2p shifts of Al, Si, P and S were on average 6 to 7% larger than all-electron PySCF's, by up to 0.6 eV, and some metals' were off by as large a share or more. A small shift whose initial- and final-state parts nearly cancel can be off by a larger one. A member with unlike atoms of an element gives the sort that its note names. Unless the quantity names an element, that atom can be of another element from one member to the next, as the one that binds comes first. Outside metals each face has its own zero, its vacuum level, so a change of binding energy between faces includes that of their potentials, and spectra wouldn't show it as it stands. Members can differ in their site and coverage, and their own records have the known errors."], "members": [{"member": "β-Si₃N₄(0001) with 6.0 NH₂ and 6.0 NH per nm²", "note": "1s of O in CO, bonded to C; counted from free CO's O bonded to C; its own record has a doubt; its sort is unchecked against measurements. Its energy was slow to settle, probably as electrons drifted into a level that the hole pulls down, so every functional's value may include some or all of that transfer.", "r²SCAN": -7.82, "HSE06": -7.8, "PBEsol": -7.85}, {"member": "amorphous Si₃N₄ with 4.3 NH₂ and 4.3 NH per nm²", "note": "1s of O in CO, bonded to C; counted from free CO's O bonded to C; its sort is unchecked against measurements", "r²SCAN": -7.83, "HSE06": -7.8, "PBEsol": -7.84}], "agreement": {"margin": 0.1, "all methods": {"on_each_member's_sign": {"agree": 2, "disagree": 0}, "on_each_pair's_order": {"agree": 0, "disagree": 0, "too_close_to_tell": 1}}, "HSE06 against r²SCAN": {"on_each_member's_sign": {"agree": 2, "disagree": 0}, "on_each_pair's_order": {"agree": 0, "disagree": 0, "too_close_to_tell": 1}, "mean_difference": 0.025, "mean_absolute_difference_as_percent_of_the_mean_size": 0.3, "mean_absolute_difference_in_changes_between_members_as_percent_of_their_mean_size": null}, "PBEsol against r²SCAN": {"on_each_member's_sign": {"agree": 2, "disagree": 0}, "on_each_pair's_order": {"agree": 0, "disagree": 0, "too_close_to_tell": 1}, "mean_difference": -0.02, "mean_absolute_difference_as_percent_of_the_mean_size": 0.3, "mean_absolute_difference_in_changes_between_members_as_percent_of_their_mean_size": null}}}, {"quantity": "shift from the substrate's own line, of a surface atom that the species has changed, in eV", "methods_and_checks": ["Plane-wave PAW DFT in VASP 6.6.1, as the difference of total energies with and without a core hole, corrected on a surface for the hole's periodic images. Each functional takes the same structure, which r²SCAN+rVV10 in our DFT code relaxed, mostly from a learned potential's proposal. Each element's binding energies are tied to one measured line, so the functionals' agreement on their size shows little, and it's their changes between members that test them. The runs have a frozen core, and on our test molecules r²SCAN's 2p shifts of Al, Si, P and S were on average 6 to 7% larger than all-electron PySCF's, by up to 0.6 eV, and some metals' were off by as large a share or more. A small shift whose initial- and final-state parts nearly cancel can be off by a larger one. A member with unlike atoms of an element gives the sort that its note names. Unless the quantity names an element, that atom can be of another element from one member to the next, as the one that binds comes first. Outside metals each face has its own zero, its vacuum level, so a change of binding energy between faces includes that of their potentials, and spectra wouldn't show it as it stands. Members can differ in their site and coverage, and their own records have the known errors."], "members": [{"member": "β-Si₃N₄(0001) with 6.0 NH₂ and 6.0 NH per nm²", "note": "2p3/2 of surface Si bonded to 3 N, and to C of the species; its sort is unchecked against measurements", "r²SCAN": -0.09, "HSE06": -0.04, "PBEsol": -0.08}, {"member": "amorphous Si₃N₄ with 4.3 NH₂ and 4.3 NH per nm²", "note": "2p3/2 of surface Si bonded to 3 N, and to C of the species; its sort is unchecked against measurements", "r²SCAN": -0.49, "HSE06": -0.46, "PBEsol": -0.46}], "agreement": {"margin": 0.1, "all methods": {"on_each_member's_sign": {"agree": 1, "disagree": 0, "too_close_to_tell": 1}, "on_each_pair's_order": {"agree": 1, "disagree": 0}}, "HSE06 against r²SCAN": {"on_each_member's_sign": {"agree": 1, "disagree": 0, "too_close_to_tell": 1}, "on_each_pair's_order": {"agree": 1, "disagree": 0}, "mean_difference": 0.04, "mean_absolute_difference_as_percent_of_the_mean_size": 13.8, "mean_absolute_difference_in_changes_between_members_as_percent_of_their_mean_size": 5.0}, "PBEsol against r²SCAN": {"on_each_member's_sign": {"agree": 1, "disagree": 0, "too_close_to_tell": 1}, "on_each_pair's_order": {"agree": 1, "disagree": 0}, "mean_difference": 0.02, "mean_absolute_difference_as_percent_of_the_mean_size": 6.9, "mean_absolute_difference_in_changes_between_members_as_percent_of_their_mean_size": 5.0}}}]}